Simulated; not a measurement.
{"formula": "GaP", "space_group": "P6_3mc", "property": "surface energy and band edges", "of": {"face": "(1 1 -2 0)", "termination": "GaP, with GaP at 1.92 Å beneath it as cut"}, "method": {"name": "r²SCAN on a slab, with HSE06 for the band edges that are marked so", "program": "dft", "known_error": "In our tests on ten faces, ionisation energies were on average 0.4 eV off in HSE06 and 0.8 in r²SCAN, and up to 1.1 and 1.7 too low (MgO), and seven faces' affinities 0.3 and 0.4 eV off on average, and up to 0.9 and 1.2; the surface energy is untested."}, "notes": ["The band edges are the crystal's own, and leave out the face's states in the gap.", "The cut breaks 9.5 Ga–P (2.36 Å) bonds per nm², for the two new faces together.", "The slab is bare and stoichiometric. A learned potential (PET-OMat) chose its cut and starting positions, from which r²SCAN relaxed it, with its middle held. A reconstruction may have been missed.", "The remaining notes are on the crystal's structure and ground state.", "The gap in r²SCAN is typically 20 to 30% too narrow, by our tests."], "structure": {"cell": {"a": 3.844, "c": 6.334}, "sites": [["Ga", "2b", "1/3", "2/3", 0], ["P", "2b", "1/3", "2/3", 0.3739]], "relaxed_in": "r²SCAN", "starting_structure": "a calculated one from the Open Quantum Materials Database", "slab": {"atoms": 40, "thickness_A": 19.2, "surface_cell": {"a": 6.33, "b": 6.66, "gamma": 90.0}}}, "values": {"surface_energy_J_per_m2": 0.8, "ionisation_energy_eV": 5.33, "electron_affinity_eV": 3.61, "ionisation_energy_hse06_eV": 5.56, "electron_affinity_hse06_eV": 3.4, "gap_at_face_eV": 1.54, "empty_surface_states_below_conduction_bottom_eV": 0.18, "tensile_surface_stress_averaged_over_directions_N_per_m": 0.3, "outer_atoms_move_out_from_slab_middle_A": {"Ga": -0.42, "P": 0.16}}, "measured": ["Measured on GaP (cubic, F-43m): electron affinity 3.8 eV.", "Measured on GaP (F-43m): electron affinity 4 eV (300 K).", "Measured on GaP (F-43m): ionisation energy 5.86 eV.", "Measured on GaP (F-43m): ionisation energy 6.01 eV.", "Measured on GaP (F-43m): ionisation energy 5.83 eV (photothreshold).", "Measured on GaP (F-43m): surface energy 1.5 J/m² (single crystal, (110) face, indentation bend fracture).", "Measured on GaP (zinc-blende, F-43m): surface energy 1.9 J/m² ((110) face).", "Measured on GaP (F-43m): surface energy 2 J/m² (single crystal, (111) face, indentation bend fracture)."], "ground_state": {"method": "r²SCAN", "program": "dft", "energy_above_hull_meV_per_atom": 10, "magnetic_order": "none"}, "notes_on_the_results": {"notes": ["The remaining notes are on the crystal's structure and ground state.", "The crystal lies 10 meV per atom above another structure of this formula, a measured one (COD 9008846) in space group F-43m."]}, "run_times": {"this_property": ["The learned potential PET-OMat, first guess at the structure, which DFT may not use (4 atoms): 7 s on 4 vCPUs (Intel Xeon).", "The learned potential PET-OMat, screening and relaxations of candidate slabs, 3 runs (at most 128 atoms): from 23 s (1 face) to 2.8 min (12 faces) on 16 vCPUs, summing to 4.0 min.", "r²SCAN relaxation in a fixed cell, 2 runs (cell with vacuum, 4 steps): 17 s (20 atoms, 15 k-points) and 56 s (36 atoms, 6 k-points) on 4 vCPUs (Intel Xeon).", "r²SCAN relaxation in a fixed cell, 4 runs (cell with vacuum): from 14 s (28 atoms, 9 k-points, 4 steps) to 26 s (52 atoms, 6 k-points, 4 steps) on 16 vCPUs (AMD EPYC), summing to 78 s.", "r²SCAN single point, 10 runs: from 4 s (4 atoms, 160 k-points) to 42 s (36 atoms, 8 k-points, cell with vacuum) on 4 vCPUs, summing to 3.6 min.", "r²SCAN single point, 2 runs (cell with vacuum): 21 s (40 atoms, 16 k-points) and 23 s (52 atoms, 8 k-points) on 16 vCPUs (AMD EPYC).", "r²SCAN single point with band energies, 3 runs (cell with vacuum): from 34 s (28 atoms, 24 k-points, bands at 26 k-points) to 45 s (52 atoms, 8 k-points, bands at 14 k-points) on 16 vCPUs (AMD EPYC), summing to 2.0 min.", "r²SCAN single point with band energies (4 atoms, 144 k-points, bands at 1 k-point): 4 s on 4 vCPUs (AMD EPYC).", "HSE06 single point with band energies (4 atoms, 144 k-points, bands at 2 k-points): 6 s on 16 vCPUs (AMD EPYC).", "HSE06 single point, 3 runs (cell with vacuum): from 2.0 min (20 atoms, 8 k-points) to 9.3 min (36 atoms, 4 k-points) on 16 vCPUs (AMD EPYC), summing to 14 min.", "Together these used 6.2 vCPU-hours.", "These runs were for 3 cuts of its faces together."]}}